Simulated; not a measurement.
{"formula": "Y4Zr3O12", "space_group": "P1", "property": "refractive index and optical absorption", "method": {"name": "r²SCAN by independent particles, moved to HSE06's gap, without excitons, local fields, phonons or spin–orbit coupling", "program": "dft", "known_error": "In our tests on 54 crystals with direct gaps over 1.2 eV, it missed the refractive index measured below the gap by 3% on average, while Abbe numbers were about a quarter too high, and absorption near the edge was often only half the measured."}, "notes": ["Coordinates of k are in the reciprocal axes of the conventional cell.", "The remaining notes are on the crystal's structure and ground state.", "The gap in r²SCAN is typically 20 to 30% too narrow, by our tests."], "caution": "The crystal's structure or ground state is in some doubt; see the notes after the results.", "structure": {"cell": {"a": 6.373, "b": 6.394, "c": 6.392, "alpha": 98.85, "beta": 99.26, "gamma": 99.69}, "sites": [["Y", "1a", 0, 0, 0], ["Y", "1a", 0.0912, 0.2527, 0.5551], ["Y", "1a", 0.3928, 0.7812, 0.7246], ["Y", "1a", 0.5581, 0.0796, 0.2558], ["Zr", "1a", 0.3122, 0.5295, 0.1651], ["Zr", "1a", 0.7021, 0.3934, 0.8627], ["Zr", "1a", 0.8401, 0.7004, 0.4696], ["O", "1a", 0.0188, 0.3544, 0.954], ["O", "1a", 0.106, 0.9509, 0.679], ["O", "1a", 0.1141, 0.5733, 0.4223], ["O", "1a", 0.2724, 0.2283, 0.2738], ["O", "1a", 0.2769, 0.8077, 0.0493], ["O", "1a", 0.3815, 0.4461, 0.8044], ["O", "1a", 0.5209, 0.783, 0.4239], ["O", "1a", 0.6262, 0.0795, 0.9188], ["O", "1a", 0.6447, 0.4837, 0.1815], ["O", "1a", 0.7534, 0.3165, 0.5493], ["O", "1a", 0.7715, 0.7043, 0.7838], ["O", "1a", 0.8764, 0.9546, 0.2981]], "relaxed_in": "r²SCAN", "starting_structure": "a calculated one from the Materials Project"}, "values": {"refractive_index_at_long_wavelengths": 1.99, "electronic_permittivity": 3.98, "refractive_index_at_589_nm": 2.03, "refractive_index_at_589_nm_by_polarisation": {"at 57° from c": 2.0, "at 24° from a": 2.04, "at 34° from b": 2.04}, "birefringence_at_long_wavelengths": 0.042, "birefringence_at_589_nm": 0.046, "abbe_number": 44, "onset_of_direct_absorption_at_1_per_μm_eV": 6.09, "onset_above_band_gap_eV": 0.14, "onset_of_direct_absorption_at_10_per_μm_eV": 6.18, "direct_absorption_at_589_nm_per_μm": 0, "efficiency_of_an_ideal_solar_cell_0.5_μm_thick_by_direct_absorption_percent": 0.0}, "ground_state": {"method": "r²SCAN", "program": "dft", "energy_above_hull_meV_per_atom": 7, "magnetic_order": "none"}, "notes_on_the_results": {"notes": ["Every transition is moved up by 1.10 eV, which makes the least direct gap 6.03 eV, as in HSE06. The band gap in HSE06 is 5.94 eV, and without phonons nothing is absorbed between the two.", "The transition across r²SCAN's least direct gap, at the zone-boundary point k = (−0.5, 0.5, 0.5), is weak: its Kane energy 2|p|²/m is 0.04 eV, as a mean over polarisations. The first transition at that point whose mean Kane energy is 1 eV or more lies 1.53 eV higher.", "The polarisations' onsets lie close together: their spread, from where one reaches 1 per μm to where all do, is 0.04 eV.", "Up to 13 eV, the mean ε₂, smoothed, has a peak of 6.3 at 10.1 eV.", "The onsets share the error of HSE06's gap. In our tests on crystals other than halides to which it gave 4 to 6 eV, HSE06 missed 14 measured band gaps by 0.4 eV on average, nearly always too narrow, and 28 edges of absorption by as much, either way.", "The remaining notes are on the crystal's structure and ground state.", "The crystal lies 7 meV per atom above another structure of this formula, one from the Materials Project in space group P-1."]}, "run_times": {"this_property": ["HSE06 single point with band energies (19 atoms, 3×3×3 k-mesh, bands at 12 k-points): 42 s on 16 vCPUs (AMD EPYC).", "r²SCAN single point with independent-particle optics, 2 runs (19 atoms, 75 k-points): 19 s (1 k-point for the optics, 71 empty bands) and 3.9 min (90 empty bands) on 16 vCPUs (AMD EPYC).", "Together these used 78 vCPU-minutes."]}}